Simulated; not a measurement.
{"film": "amorphous Ga–Zn oxide (Ga:Zn = 1:2)", "defect": "none", "method": "Plane-wave PAW DFT in VASP 6.6.1, with the potentials In_d, Ga_d_GW, Zn, O and H, at 450 eV, in a periodic amorphous cell of about 72 metal atoms, made self-consistent at the one k-point (¼, ¼, ¼). Each run begins with a rough one in PBEsol, which in a charged cell gives a BRMIX warning, as it starts from neutral atoms. Every run is a single point at a structure that r²SCAN relaxed in our DFT code, in a cell that a learned potential had quenched. r²SCAN and LAK are meta-GGAs, and HSE06 is a screened hybrid. A shift is a core electron's binding energy, as XPS sees it, less its element's mean in the perfect cell. An initial-state shift has no hole, and is that of the depth of r²SCAN's 1s level, for the metals too. A shift with the hole comes from the cost in total energy of taking an electron from one atom's O 1s, In 3d, Ga 2p or Zn 2p shell and out of the cell, while the valence electrons relax, without spin, and the atoms and the other core electrons are held. That cost less the 1s level's depth is set against its mean over eight O, or two atoms of that metal, drawn at random from the perfect cell, and the difference is added to the initial-state shift. So a cell's drawn atoms of one element have the same mean shift in every method, and the methods' agreement on the metals is partly by construction. The crystals were relaxed in r²SCAN in VASP, and then run likewise. In, Ga and Zn count as bonded to O within 2.65, 2.35 and 2.5 Å, and to H within 2.45, 2.2 and 2.25, and H to O within 1.3.", "film's_making": "The film is modelled by 7 cubic, periodic and stoichiometric cells of 156 atoms, with no surface and no hydrogen of their own. A learned potential cooled each from a melt, at 30 K/ps from 1,900 to 700 K, at no pressure. Most compositions were cooled more slowly, but those like this one then tend to crystallise. 1 more of this film's cells was dropped for beginning to crystallise. r²SCAN relaxed the cells to zero pressure, though a cube keeps a shear stress of about 1 GPa, and aged them: it put a vacancy (neutral, and +2) or a proton at each O, or a hydride beside each metal atom, relaxed, undid that and relaxed again, and kept any form that was over 0.04 eV lower with no O–O or metal–metal bond. A wider search can still find lower ones. A sputtered or ALD film isn't made so, and its structure may differ.", "known_errors": "An initial-state shift can have the wrong sign beside a defect: in our first 450 or so defects, r²SCAN's hole added 0.4 to 1.0 eV at a hydroxyl, and took 0.3 to 1.0 eV from a metal with trapped electrons, 0.2 ± 0.1 from a hydride's metal and 0.1 ± 0.2 from an O beside a vacancy. Beside a charged defect that was alone, with no free carriers, the shifts would be roughly 0.2 eV higher for each positive charge and lower for each negative one, which can be 100% of them, and that isn't added. The few drawn atoms leave the zero of the shifts with a hole unsure by about 0.04 eV, or 8% of a shift of 0.5 eV. In five defects' cells, a cutoff of 600 eV or four k-points moved r²SCAN's shifts by at most 0.01 eV, or 2% of their mean size. Between gases, such shifts were within about 5% of those of PySCF with all electrons, though each metal had only two or three gases. No larger cell was tried, and no second code has repeated a film.", "lab_check": "Against hydroxyls' measured O 1s shifts in eight crystalline hydroxides and oxyhydroxides, r²SCAN's were 14% (0.16 eV) off on average, mostly too small, which passes our bar of 25%. LAK's and HSE06's were 12% off. In amorphous InGaZnO₄, ZnGa₂O₄ and ZnAl₂O₄, seven separations of O 1s from a metal's line, less the same in that metal's own oxide, were 92% (0.23 eV) off in r²SCAN, which misses that bar, though the sources themselves scatter by 0.1 to 0.3 eV. The shifts of metal–metal bonds in GaSe and InSe had the right sign and were 33% too small, but are too few for a test. No shift at a vacancy or a hydride was checked.", "series": "XPS shifts: perfect cells of amorphous Ga–Zn oxide (Ga:Zn = 1:2)", "cell": {"name": "cell 2", "atoms": "Ga24 Zn48 O84", "side_Å": 12.45, "film's_density_g/cm³": 5.14}, "atoms": [{"line": "Ga 2p of atom 1", "neighbours": "O at 1.82, 1.84, 1.87 and 1.88 Å; nearest metal Zn at 2.85 Å", "initial-state_shift_in_r²SCAN_eV": -0.35, "shift_with_the_hole_eV": {"r²SCAN": -0.37, "LAK": -0.36, "HSE06": -0.36}}, {"line": "Ga 2p of atom 8", "neighbours": "O at 1.80, 1.85, 1.86 and 1.87 Å; nearest metal Zn at 2.72 Å", "initial-state_shift_in_r²SCAN_eV": -0.63, "shift_with_the_hole_eV": {"r²SCAN": -0.61, "LAK": -0.62, "HSE06": -0.61}}, {"line": "Zn 2p of atom 27", "neighbours": "O at 2.00, 2.02, 2.12, 2.16 and 2.17 Å; nearest metal Zn at 2.82 Å", "initial-state_shift_in_r²SCAN_eV": -0.07, "shift_with_the_hole_eV": {"r²SCAN": 0.01, "LAK": 0.05, "HSE06": 0.01}}, {"line": "Zn 2p of atom 56", "neighbours": "O at 1.91, 1.92, 1.95 and 2.12 Å; nearest metal Zn at 2.75 Å", "initial-state_shift_in_r²SCAN_eV": 0.05, "shift_with_the_hole_eV": {"r²SCAN": -0.04, "LAK": -0.08, "HSE06": -0.03}}, {"line": "O 1s of atom 86", "neighbours_(and_how_many_O_each_metal_has)": "Ga at 1.87 Å (4 O), Zn at 1.93 Å (4 O), Zn at 2.00 Å (5 O), Zn at 2.01 Å (4 O)", "initial-state_shift_in_r²SCAN_eV": -0.13, "shift_with_the_hole_eV": {"r²SCAN": -0.01, "LAK": -0.04, "HSE06": -0.03}}, {"line": "O 1s of atom 118", "neighbours_(and_how_many_O_each_metal_has)": "Ga at 1.80 Å (4 O), Zn at 2.02 Å (4 O), Zn at 2.02 Å (5 O)", "initial-state_shift_in_r²SCAN_eV": -0.04, "shift_with_the_hole_eV": {"r²SCAN": -0.03, "LAK": -0.01, "HSE06": -0.03}}, {"line": "O 1s of atom 125", "neighbours_(and_how_many_O_each_metal_has)": "Ga at 1.87 Å (4 O), Ga at 1.91 Å (4 O), Zn at 2.00 Å (4 O), Zn at 2.38 Å (5 O)", "initial-state_shift_in_r²SCAN_eV": 0.28, "shift_with_the_hole_eV": {"r²SCAN": 0.32, "LAK": 0.34, "HSE06": 0.35}}, {"line": "O 1s of atom 137", "neighbours_(and_how_many_O_each_metal_has)": "Zn at 1.94 Å (4 O), Zn at 1.99 Å (4 O), Zn at 2.00 Å (4 O), Zn at 2.00 Å (4 O)", "initial-state_shift_in_r²SCAN_eV": 0.12, "shift_with_the_hole_eV": {"r²SCAN": -0.01, "LAK": -0.02, "HSE06": -0.02}}, {"line": "O 1s of atom 138", "neighbours_(and_how_many_O_each_metal_has)": "Ga at 1.88 Å (4 O), Zn at 1.95 Å (4 O), Zn at 1.99 Å (4 O)", "initial-state_shift_in_r²SCAN_eV": -0.53, "shift_with_the_hole_eV": {"r²SCAN": -0.59, "LAK": -0.57, "HSE06": -0.62}}, {"line": "O 1s of atom 140", "neighbours_(and_how_many_O_each_metal_has)": "Ga at 1.80 Å (4 O), Zn at 1.88 Å (4 O), Zn at 1.93 Å (5 O)", "initial-state_shift_in_r²SCAN_eV": -0.63, "shift_with_the_hole_eV": {"r²SCAN": -0.45, "LAK": -0.46, "HSE06": -0.48}}, {"line": "O 1s of atom 152", "neighbours_(and_how_many_O_each_metal_has)": "Zn at 1.90 Å (4 O), Ga at 1.97 Å (5 O), Zn at 2.02 Å (4 O), Zn at 2.24 Å (4 O)", "initial-state_shift_in_r²SCAN_eV": 0.38, "shift_with_the_hole_eV": {"r²SCAN": 0.22, "LAK": 0.22, "HSE06": 0.24}}, {"line": "O 1s of atom 155", "neighbours_(and_how_many_O_each_metal_has)": "Ga at 1.86 Å (4 O), Zn at 1.95 Å (4 O), Zn at 1.97 Å (4 O), Zn at 2.20 Å (4 O)", "initial-state_shift_in_r²SCAN_eV": 0.35, "shift_with_the_hole_eV": {"r²SCAN": 0.36, "LAK": 0.35, "HSE06": 0.39}}], "initial-state_shifts_of_all_its_atoms_in_r²SCAN_eV": {"Ga": {"atoms": 24, "standard_deviation": 0.32, "least": -0.63, "most": 0.58, "mean_by_neighbours,_where_three_or_more_have_them": {"the 22 with 4 O": -0.03}}, "Zn": {"atoms": 48, "standard_deviation": 0.25, "least": -0.66, "most": 0.73, "mean_by_neighbours,_where_three_or_more_have_them": {"the 43 with 4 O": 0.02, "the 5 with 5 O": -0.14}}, "O": {"atoms": 84, "standard_deviation": 0.39, "least": -0.89, "most": 0.9, "mean_by_neighbours,_where_three_or_more_have_them": {"the 12 with Ga2Zn": 0.15, "the 9 with Ga2Zn2": 0.49, "the 26 with GaZn2": -0.33, "the 22 with GaZn3": 0.14, "the 12 with Zn4": -0.08}}}, "mean_binding_energy_of_O_1s_less_a_metal_line's,_less_the_same_in_its_crystalline_oxide_eV": {"Ga 2p, against β-Ga₂O₃": {"r²SCAN": -0.19, "LAK": -0.15, "HSE06": -0.18}, "Zn 2p, against ZnO": {"r²SCAN": -0.35, "LAK": -0.36, "HSE06": -0.34}}, "mean_seconds_for_one_hole_on_16_vCPUs,_with_the_last_two_starting_from_r²SCAN's_orbitals": {"the start in PBEsol": 220, "r²SCAN": 286, "LAK": 360, "HSE06": 2283}, "run_times": ["r²SCAN ground state, with core levels and field gradients, in VASP (156 atoms): 499 s on 16 vCPUs (Intel Xeon).", "single points with a core hole in r²SCAN, then LAK, then HSE06, in VASP, 12 runs (156 atoms): 1,854 to 4,235 s each on 16 vCPUs (AMD EPYC, Intel Xeon).", "LAK ground state, with core levels and field gradients, in VASP (156 atoms): 324 s on 16 vCPUs (Intel Xeon).", "HSE06 ground state, with core levels and field gradients, in VASP (156 atoms): 3,080 s on 16 vCPUs (Intel Xeon)."]}